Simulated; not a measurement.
{"series": "NiCp(NO)* → Ni(Cp)* + NO* (Cp is cyclopentadienyl, C5H5) on NiSi(111)", "what_changes": "the layer that covers the face", "about": "These values are gathered from the members' own records, and the series may have further members that aren't given here. A pair of members is compared in the methods that have both. The methods disagree on it if two put it in opposite orders, each by more than any stated margin, and it's otherwise too close to tell if one is within that margin. Signs are counted likewise. A percentage is null where the mean size is within the margin. Agreement between methods doesn't show that they're right.", "quantities": [{"quantity": "the top above the free molecule, in eV", "methods_and_checks": ["Plane-wave PAW DFT. rev-vdW-DF2 made the structures and vibrations, from starts that learned potentials proposed, and r²SCAN+rVV10, optB88-vdW and RPBE are single points on those structures. optB88-vdW is close kin to rev-vdW-DF2, so their agreement shows little. RPBE has no dispersion, so it binds large fragments too weakly, to the slab and to each other. A star marks what is adsorbed. Energies are electronic, with no zero-point energy unless they say so. PET-MAD ran with D3 dispersion. A covered cell keeps its whole layer, and no barrier to getting through that is counted. Against 15 barriers of small molecules on Ru, Rh, Ir and NiAl, derived from measurements (three are those of functionals that match molecular beams, one of them RPBE), the mean absolute error was 0.41 eV (46% of the mean size) in rev-vdW-DF2, 0.50 (55%) in r²SCAN+rVV10, 0.35 (39%) in optB88-vdW and 0.16 (18%) in RPBE. On average rev-vdW-DF2 put the 7 from the gas 0.56 eV (77%) too low, the 5 splittings on the surface 0.29 eV (31%) too low and the 3 recombinations 0.28 eV (22%) too high. In rev-vdW-DF2, 29 differences between them of over 0.2 eV (0.87 on average) were 58% off, and 86% had the right sign. So rev-vdW-DF2 missed our pass mark (0.2 eV and 25%, with differences under 50% off and 85% right in sign). RPBE met it. Trends between faces are barely tested. No measured case had a halogen, a precursor or a large ligand, or was on Mo or a silicide. That check is of clean faces. Among spectators only two values were checked, water's binding among O on Ru and CO's barrier to burning among O on Rh (with 0.44 of a layer, against the measured 0.5), and the mean absolute error was 0.18 eV (20% of the mean size) in rev-vdW-DF2, 0.33 (37%) in r²SCAN+rVV10, 0.18 (21%) in optB88-vdW and 0.27 (30%) in RPBE. These are too few for a pass."], "members": [{"member": "none", "rev-vdW-DF2": -2.5, "r²SCAN+rVV10": -2.9, "optB88-vdW": -2.57, "RPBE": -1.02}, {"member": "(Cp)*, 3 in the cell, or 1.9 a nm² (Cp is cyclopentadienyl, C5H5)", "rev-vdW-DF2": -2.17, "r²SCAN+rVV10": -2.7, "optB88-vdW": -2.38, "RPBE": -0.72}, {"member": "H*, 3 in the cell, or 2.6 a nm²", "note": "Its own record lists doubts. ", "rev-vdW-DF2": -2.06, "r²SCAN+rVV10": -2.42, "optB88-vdW": -2.15, "RPBE": -0.51}, {"member": "N(CH3)2*, 3 in the cell, or 2.6 a nm²", "note": "Its own record lists doubts. ", "rev-vdW-DF2": -1.35, "r²SCAN+rVV10": -1.76, "optB88-vdW": -1.52, "RPBE": 0.88}, {"member": "Si*, 3 in the cell, or 2.6 a nm²", "note": "Its own record lists doubts.", "rev-vdW-DF2": -1.65, "r²SCAN+rVV10": -2.11, "optB88-vdW": -1.79, "RPBE": -0.23}, {"member": "I*, 5 in the cell, or 4.3 a nm²", "note": "Its own record lists doubts. ", "r²SCAN+rVV10": -1.87, "optB88-vdW": -1.57, "RPBE": 0.59}, {"member": "CH3*, 6 in the cell, or 5.2 a nm²", "note": "Its own record lists doubts. ", "rev-vdW-DF2": -0.45, "r²SCAN+rVV10": -0.91, "optB88-vdW": -0.59, "RPBE": 1.73}, {"member": "Cl*, 6 in the cell, or 5.2 a nm²", "note": "Its own record lists doubts. ", "rev-vdW-DF2": -1.17, "r²SCAN+rVV10": -1.7, "RPBE": 0.99}, {"member": "Ni*, 9 in the cell, or 7.8 a nm²", "rev-vdW-DF2": -2.82, "r²SCAN+rVV10": -3.28, "optB88-vdW": -2.8, "RPBE": -1.1}]}]}